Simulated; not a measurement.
{"formula": "Sc2Se3", "space_group": "C2/m", "property": "point defect", "of": {"defect": "Sc vacancy", "site": ["Sc", "2d", 0, 0.5, 0.5]}, "method": {"name": "HSE06 supercell at one k-point, with the atoms held where r²SCAN left them after a search in PBEsol, and corrected for its size", "program": "VASP 6.6.1, with our DFT code for the band gap and the permittivities, and pydefect 0.10.1 for the correction"}, "notes": ["At a charge of −1 or above, the vacancy's holes can bond the anions around it in many ways. So further starting structures brought those anions together, or moved one towards the empty site. The most promising new structures, if any, were also relaxed in r²SCAN, and count where it finds them clearly lower. A still lower one isn't ruled out.", "Only the nearest neighbours are listed, so longer bonds may be left out."], "caution": "Some of these results are doubtful; see the notes after them.", "structure": {"cell": {"a": 6.67, "b": 11.542, "c": 6.666, "beta": 109.55}, "sites": [["Sc", "2a", 0, 0, 0], ["Sc", "2d", 0, 0.5, 0.5], ["Sc", "4g", 0, 0.3339, 0], ["Se", "4i", 0.2565, 0, 0.7514], ["Se", "8j", 0.2487, 0.3362, 0.7553]], "relaxed_in": "r²SCAN", "starting_structure": "a calculated one from the Alexandria database"}, "values": {"host_band_gap_eV": 1.4, "stable_charges": [1, -1, -3], "transition_levels": [{"charges": "+1/-1", "above_valence_band_eV": 0.29, "below_conduction_band_eV": 1.11}, {"charges": "-1/-3", "above_valence_band_eV": 0.43, "below_conduction_band_eV": 0.97}]}, "ground_state": {"method": "r²SCAN", "program": "our DFT code", "energy_above_hull_meV_per_atom": 0, "magnetic_order": "none"}, "notes_on_the_results": {"notes": ["Charges from +1 to −3 were calculated, in a supercell of 50 atoms whose images lie 10.9 Å apart. There, at one mean-value k-point, away from Γ, VASP relaxed 28 defect structures with PBEsol, and then, with r²SCAN, the best at each charge that the defect held. A relaxation stops, often at its first step in the second functional, once it is predicted to gain under 4 meV more in the first or 8 meV in the second, and that gain is counted. One that runs out of steps may have up to 50 meV left. The size correction (after Kumagai and Oba) uses a static permittivity of 22 to 24 by axis. Of three sites it is on the one that is lowest at a charge of −3, by 0.70 and 0.71 eV in PBEsol. Its other charges were started only there, and on another site its levels may differ.", "VASP then ran HSE06 on four of the defect's structures and on the perfect cell, with the atoms held. Those are the states that were stable in r²SCAN or might become so, and the hybrid hasn't tested any other charge. The valence-band top is the perfect cell's highest level, moved by r²SCAN's step from its k-point to the true top, and the gap of 1.4 eV is HSE06's by our DFT code.", "As the Fermi level rises through the gap, the defect's charge goes from +1 to −1, then −3. (+1/−1) lies 0.29 eV above the valence-band top and 1.11 eV below the conduction-band bottom. It takes more than one electron at once (negative U), and there the charge 0 lies 0.25 eV higher. (−1/−3) lies 0.43 eV above the valence-band top and 0.97 eV below the conduction-band bottom. It takes more than one electron at once (negative U), and there the charge −2 lies 0.32 eV higher by a hydrogen-like estimate.", "Counting from the valence-band top, the study from r²SCAN's energies, in the same gap, has (+1/−1) at 0.19 eV; (−1/−3) at 0.27 eV.", "At a charge of −3, its 6 nearest Se (at first 2.70 Å away) move about 0.05 Å outwards. At a charge of −1, its 6 nearest Se (at first 2.70 Å away) move by up to 0.2 Å outwards and 0.7 Å inwards, and two Se have formed a bond of 2.41 Å. At a charge of +1, one Se atom nearby moves 2.0 Å towards the site, and then has 2 Se at 2.36 to 2.42 Å.", "Another form of this crystal is 2 meV per atom lower, so this one may be unstable to a distortion that this supercell can't hold.", "The remaining notes are on the crystal's structure and ground state.", "At its size, the gap in r²SCAN is typically 20 to 40% too narrow, by our tests, and can be under half the real one."], "on_the_method": {"known_error": "This sort of defect wasn't checked systematically, but donors' levels deeper than 0.1 eV were 0.3 eV from measured ones on average, and anion vacancies' 0.5 eV."}}, "run_times": {"this_property": ["Our DFT code, r²SCAN single point (10 atoms, 36 k-points): 6 s on 4 vCPUs (AMD EPYC).", "Our DFT code, HSE06 single point (10 atoms, 4×4×4 k-mesh): 45 s on 16 vCPUs (AMD EPYC).", "Our DFT code, r²SCAN single point with band energies (10 atoms, 84 k-points, bands at 4 k-points): 13 s on 4 vCPUs (AMD EPYC).", "Our DFT code, r²SCAN DFPT Γ-point phonons, permittivity and Born charges with their ground state (10 atoms, 4×4×4 k-mesh, 6×6×6 k-mesh for the density and further k-points of its own for the field's response): 92 s on 16 vCPUs (AMD EPYC).", "pydefect, finite-size charge corrections, 33 runs: 2 to 3 s each on 4 vCPUs (AMD EPYC), summing to 81 s.", "Its runs, timed or not, include those on the perfect crystal, and the semilocal search for the defect's structures."]}}